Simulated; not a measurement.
{"formula": "CsAgI2", "space_group": "I4/mcm", "property": "band gap", "method": {"name": "HSE06, without phonons or spin–orbit coupling, but for the values that name the coupling", "program": "dft", "known_error": "In our tests on 80 compounds of Cu or Ag, HSE06 missed the measured gap by 0.35 eV on average, and was usually too narrow."}, "notes": ["The change that spin–orbit coupling makes to the gap is from HSE06 made self-consistent with it."], "values": {"band_gap_eV": 3.76, "gap_type": "direct", "valence_top_at": "Γ", "conduction_bottom_at": "Γ", "least_direct_gap_eV": 3.76, "band_gap_with_spin_orbit_eV": 3.44, "least_direct_gap_with_spin_orbit_eV": 3.44}, "structure": {"cell": {"a": 8.776, "c": 8.003}, "sites": [["Cs", "4a", 0, 0, 0.25], ["Ag", "4b", 0, 0.5, 0.25], ["I", "8h", 0.1678, 0.6678, 0]], "relaxed_in": "r²SCAN+rVV10", "starting_structure": "a calculated one from the Alexandria database"}, "ground_state": {"method": "r²SCAN+rVV10", "program": "dft", "energy_above_hull_meV_per_atom": 6, "band_gap_eV": 3.16, "band_gap_with_spin_orbit_eV": 2.89, "magnetic_order": "none"}, "run_times": {"this_property": ["HSE06 single point with band energies (8 atoms, 3×3×3 k-mesh, bands at 5 k-points): 11 s on 16 vCPUs (AMD EPYC).", "HSE06 single point (8 atoms, 16 k-points): 6 s on 16 vCPUs (Intel Xeon).", "HSE06+SOC single point (8 atoms, 16 k-points): 28 s on 16 vCPUs (AMD EPYC).", "Together these used 12 vCPU-minutes."]}}